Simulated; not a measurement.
{"formula": "FeSe", "space_group": "P4/nmm", "property": "quasiparticle band gap", "method": {"name": "G₀W₀ from HSE06, without phonons or spin–orbit coupling", "program": "VASP 6.6.1", "known_error": "In our tests on 15 magnetic insulators of 3d metals, G₀W₀ from HSE06 was within 0.45 eV of the measured gap, mostly an optical one, in five of divalent manganese, and 0.8 to 1.8 eV too wide in the others, but in one more, which r²SCAN leaves nearly without a gap, it was 1.1 eV too narrow."}, "notes": ["The remaining notes are on the crystal's structure and ground state.", "In square sheets of Fe in tetrahedra, r²SCAN gives moments that are too large, and often a gap. Real crystals with such sheets are mostly metals, with smaller moments or, as in FeSe and LiFeAs, no magnetic order.", "r²SCAN+rVV10 can choose the wrong magnetic order, or give one to a crystal that really has none."], "caution": "The crystal's structure or ground state is in some doubt; see the notes after the results.", "structure": {"origin_choice": 2, "cell": {"a": 3.91, "c": 5.496}, "sites": [["Fe", "2a", 0.75, 0.25, 0], ["Se", "2c", 0.25, 0.25, 0.2609]], "relaxed_in": "r²SCAN+rVV10", "starting_structure": "a measured one from the Crystallography Open Database"}, "values": {"band_gap_eV": null}, "ground_state": {"method": "r²SCAN+rVV10", "program": "our DFT code", "energy_above_hull_meV_per_atom": 0, "band_gap_eV": 0.62, "magnetic_order": "antiferromagnetic"}, "notes_on_the_results": {"notes": ["G₀W₀ gives no result. VASP's gap in r²SCAN, on its k-mesh, is 0.01 eV where the ground state's is 0.65, so its run settled in another state. On 8 k-points and with the smallest basis, G₀W₀'s gap is 1.17 eV, which isn't counted.", "The remaining notes are on the crystal's structure and ground state.", "Its volume ends 7% larger than in the measured structure from which it began, which is beyond the usual error.", "Only estimates put some other structures of this formula higher, so one may still be lower. They rest partly on a stored DFT result in our DFT code's r²SCAN, shifted by a fit to the scale of our DFT code's r²SCAN+rVV10, and partly on structures that a learned potential relaxed, and DFT didn't.", "In its magnetic order, a distortion strains the crystal by up to 2.6%, which is averaged out in the structure that is given."]}, "run_times": {"this_property": ["Our DFT code, r²SCAN+rVV10 single point with band energies (8 atoms, 245 k-points, bands at 15 k-points, spin-polarised): 8 s on 16 vCPUs (Intel Xeon)."]}}